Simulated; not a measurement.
{"formula": "Ti6As2O", "space_group": "C2/m", "property": "plasma frequency and Fermi velocity", "method": {"name": "r²SCAN", "program": "The DFT code and BoltzTraP2 26.3.1", "known_error": "In our tests on 28 metals, its plasma frequencies missed the measured ones by 13% in the median and were mostly too high, most of all in the magnets Fe and FeSn, at 1.7 and 2.6 times the measured."}, "notes": ["BoltzTraP2 interpolated the bands from 1139 irreducible k-points. The sums over the Fermi surface are at 300 K, without spin–orbit coupling. The plasma frequency is Drude's, unscreened. All electrons are taken to have one mean free path λ, which isn't calculated. Correlations that make electrons heavier are left out."], "values": {"plasma_frequency_eV": 2.67, "rms_fermi_velocity_1e5_m_per_s": 2.51, "resistivity_times_mean_free_path_1e-16_ohm_m2": 18.6, "lowest_plasma_frequency_eV": 1.97, "highest_plasma_frequency_eV": 3.06, "resistivity_times_mean_free_path_along_best_axis_1e-16_ohm_m2": 14.6, "resistivity_times_mean_free_path_along_worst_axis_1e-16_ohm_m2": 32.4}, "structure": {"cell": {"a": 9.959, "b": 3.349, "c": 7.869, "beta": 91.2}, "sites": [["Ti", "4i", 0.0503, 0, 0.7407], ["Ti", "4i", 0.3642, 0, 0.5523], ["Ti", "4i", 0.3685, 0, 0.9584], ["As", "4i", 0.2462, 0, 0.2505], ["O", "2a", 0, 0, 0]], "relaxed_in": "r²SCAN", "starting_structure": "a calculated one, made by putting other elements into a structure from the Materials Project or the Crystallography Open Database and relaxing it with the learned potential PET-OMat"}, "ground_state": {"method": "r²SCAN", "program": "dft", "energy_above_hull_meV_per_atom": 42, "magnetic_order": "none"}, "notes_on_the_results": {"notes": ["The plasma frequency is 3.06 eV at 2° from the normal to the ab plane, 2.86 along b and 1.97 at 2° from a, with a root mean square of 2.67. On their own k-mesh, these sums have 0.63 states per eV and atom at the Fermi level.", "The resistivity times λ is 14.6 × 10⁻¹⁶ Ω m² at 3° from the normal to the ab plane, 16.2 along b and 32.4 at 3° from a, with a harmonic mean of 18.6."]}, "run_times": {"this_property": ["r²SCAN single point with band energies, 5 runs (9 atoms, 400 k-points): from 11 s (bands at 157 k-points) to 21 s (bands at 1,139 k-points) on 16 vCPUs (AMD EPYC), summing to 75 s.", "BoltzTraP2, band interpolation and Boltzmann transport, 3 runs (9 atoms, 7 bands): from 4 s (157 irreducible k-points) to 7 s (1,139 irreducible k-points) on 4 vCPUs (AMD EPYC), summing to 15 s.", "Together these used 21 vCPU-minutes."]}}